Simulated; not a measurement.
{"formula": "ScPt2Si3", "space_group": "C2/m", "property": "Bader charges", "method": {"name": "r²SCAN, with Bader's analysis of the density", "program": "our DFT code", "known_error": "In our tests on over 100 crystals, our DFT code's and VASP's mean charges of an element differed by 0.01 e in the median, and by about 0.3 e at most, in perchlorates, where our DFT code's match a calculation with all the electrons."}, "notes": ["Sites are numbered by element in the order of the structure's list, and are given only where an element's atoms differ by 0.05 e or more.", "A Bader charge is not an oxidation state: in a salt it's usually smaller, and in an alloy it also counts how the atoms share the space.", "Our own script averages the atoms' charges, and gives any maximum of the density on a bond between two like atoms of a non-metal or metalloid to those atoms.", "Electrons between the atoms, as in an electride, count as an atom's unless the density has a maximum there.", "The values leave out spin–orbit coupling."], "caution": "The crystal's structure or ground state is in some doubt; see the notes after the results.", "values": {"mean_charges_e": {"Sc": 1.64, "Pt": -1.88, "Si": 0.71}, "charges_of_unlike_sites_e": {"Pt1": -1.77, "Pt2": -2.0, "Si1": 0.96, "Si2": 0.68, "Si3": 0.48}, "mean_basin_volumes_Å3": {"Sc": 10.5, "Pt": 23.3, "Si": 12.8}}, "structure": {"cell": {"a": 15.241, "b": 3.903, "c": 7.2, "beta": 116.8}, "sites": [["Sc", "4i", 0.1212, 0, 0.1506], ["Pt", "4i", 0.216, 0, 0.7087], ["Pt", "4i", 0.4905, 0, 0.1814], ["Si", "4i", 0.0452, 0, 0.6773], ["Si", "4i", 0.3186, 0, 0.1057], ["Si", "4i", 0.336, 0, 0.5418]], "relaxed_in": "r²SCAN", "starting_structure": "a calculated one from the Alexandria database"}, "ground_state": {"method": "r²SCAN", "program": "our DFT code", "energy_above_hull_meV_per_atom": 83, "magnetic_order": "none"}, "notes_on_the_results": {"notes": ["The remaining notes are on the crystal's structure and ground state.", "Another structure of this formula, one built by analogy in space group I4/mmm, lies 32 meV per atom below the crystal."]}, "run_times": {"this_property": ["Our DFT code, r²SCAN single point with Bader charges (12 atoms, 525 k-points): 21 s on 16 vCPUs (Intel Xeon)."]}}